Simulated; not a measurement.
{"material": "SnSe on GaSe", "family": "stacked monolayers of unlike semiconductors", "design": {"first": "GaSe", "second": "SnSe"}, "what": "The band offsets of one monolayer on another. The barrier for an electron is the second sheet's conduction edge less the first's, and for a hole the first's valence edge less the second's. Where a sheet's two faces are of different elements, the one named last faces the other sheet. A polar sheet's free structure may be given either way up. No sheet's stability was tested. Structures are Cartesian, in Å.", "method": "Each free sheet is relaxed in r²SCAN+rVV10 within its structure type, after a rough relaxation in PBEsol. Its band edges against the vacuum are HSE06's, with r²SCAN's shift by spin–orbit coupling. A slightly strained common cell, relaxed in r²SCAN+rVV10, adds the dipole that joining makes. It stands for a twisted or incommensurate stack, on which the spacing and binding depend. The sheets' mixing of states and screening of each other are left out, as are excitons, and an alloy is one ordered cell. All is in VASP, without spin polarisation.", "check_against_measurements": {"summary": "No barrier for electrons was scored against a measurement in this family. Five between dichalcogenides of Mo, W or Pt were missed by 0.07 eV on average (Baranowski 2017, Li 2021, Catanzaro 2023, Zhao 2024, Zhang 2025). The one that was found for another sheet, from MoS₂ into BN, is converted from two measurements for holes that disagree (Xing 2020, Huberich 2026), and the calculation is 1.3 eV under their mean. The barrier for holes failed its check, mostly through doubtful measurements that it missed by up to 2.8 eV, as from WSe₂ into SnS₂ (Zribi 2019). It was 0.4 to 0.5 eV too small into BN from three dichalcogenides (Ulstrup 2019, Sushko 2020, Magorrian 2022), and 0.4 too large from MoSe₂ into PbI₂ (Xiao 2020). From WS₂ into GaS it is 0.97 eV, against 0.58 for stoichiometric GaS and 0.92 for a sulphur-poor film (Lu 2021). The least change below is a guess from those misses. No binding energy was checked.", "properties": {"barrier for electrons": {"bar": "unchecked", "least_change_taken_as_resolved": "0.6 eV"}}, "failed": {"barrier for holes": "an error in a change of 1.12 eV, against a bar of 0.35 and 1.07 for predicting no change, mostly through three doubtful measurements among nine"}}, "caution": "Some of these results are doubtful; see the notes after them.", "first": {"name": "GaSe", "formula": "GaSe", "structure_type": "like GaSe, with pairs of bonded cations", "edges_against_the_facing_vacuum_eV": {"r2SCAN": {"valence": -6.069, "conduction": -3.491}, "HSE06": {"valence": -6.356, "conduction": -3.353}, "HSE06_with_spin_orbit_shift": {"valence": -6.333, "conduction": -3.35}}, "edges_in_this_cell's_zone": ["0.28 Å⁻¹ from Γ", "Γ"], "gap_eV": 2.983, "least_direct_gap_eV": 3.05, "vacuum_rise_from_far_to_facing_side_eV": 0.0, "before_relaxing": {"symbols": ["Se", "Ga", "Ga", "Se"], "cell": [[3.7268, 0.0, 0.0], [-1.8634, 3.227503, 0.0], [0.0, 0.0, 18.655148]], "positions": [[0.0, 2.151669, 7.0], [0.0, 0.0, 8.107574], [0.0, 0.0, 10.547574], [0.0, 2.151669, 11.655148]]}, "relaxed": {"symbols": ["Se", "Ga", "Ga", "Se"], "cell": [[3.751026, 0.0, 0.0], [-1.875513, 3.248484, 0.0], [0.0, 0.0, 18.760122]], "positions": [[-0.0, 2.165656, 7.0], [-0.0, 0.0, 8.164081], [-0.0, 0.0, 10.596041], [-0.0, 2.165656, 11.760122]]}}, "second": {"name": "SnSe", "formula": "SnSe", "structure_type": "puckered, like black phosphorus", "edges_against_the_facing_vacuum_eV": {"r2SCAN": {"valence": -4.606, "conduction": -3.235}, "HSE06": {"valence": -4.74, "conduction": -3.15}, "HSE06_with_spin_orbit_shift": {"valence": -4.735, "conduction": -3.224}}, "edges_in_this_cell's_zone": ["0.56 Å⁻¹ from Γ", "0.63 Å⁻¹ from Γ"], "gap_eV": 1.51, "least_direct_gap_eV": 1.711, "vacuum_rise_from_far_to_facing_side_eV": -0.0, "before_relaxing": {"symbols": ["Sn", "Se", "Sn", "Se"], "cell": [[4.2735, 0.0, 0.0], [0.0, 4.7138, 0.0], [0.0, 0.0, 16.7454]], "positions": [[0.0, 0.188552, 9.7454], [2.13675, 2.168348, 9.7454], [2.13675, 2.545452, 7.0], [0.0, -0.188552, 7.0]]}, "relaxed": {"symbols": ["Sn", "Se", "Sn", "Se"], "cell": [[4.174051, 0.0, 0.0], [0.0, 4.486078, 0.0], [0.0, 0.0, 16.911539]], "positions": [[0.0, 0.180593, 9.911539], [2.087026, 2.062446, 9.670984], [2.087026, 2.423632, 7.0], [0.0, 4.305485, 7.240555]]}}, "alignment": "type II, with electrons in GaSe and holes in SnSe, 1.32 eV apart", "barriers_from_first_into_second_eV": {"electron": 0.188, "hole": -1.661}, "stack": {"principal_strains": [[0.0138, -0.0015], [0.0015, -0.0133]], "spacing_A": 3.416, "rigid_binding_meV_per_A2": 16.68, "rise_of_second_sheet_by_the_dipole_eV": 0.062, "before_relaxing": {"symbols": ["Se", "Ga", "Ga", "Se", "Se", "Ga", "Ga", "Se", "Se", "Ga", "Ga", "Se", "Se", "Ga", "Ga", "Se", "Se", "Ga", "Ga", "Se", "Se", "Ga", "Ga", "Se", "Se", "Ga", "Ga", "Se", "Se", "Ga", "Ga", "Se", "Se", "Ga", "Ga", "Se", "Se", "Ga", "Ga", "Se", "Se", "Ga", "Ga", "Se", "Se", "Ga", "Ga", "Se", "Sn", "Se", "Sn", "Se", "Sn", "Se", "Sn", "Se", "Sn", "Se", "Sn", "Se", "Sn", "Se", "Sn", "Se", "Sn", "Se", "Sn", "Se", "Sn", "Se", "Sn", "Se", "Sn", "Se", "Sn", "Se", "Sn", "Se", "Sn", "Se"], "cell": [[9.909936, 0.0, 0.0], [2.844209, 14.937336, 0.0], [0.0, 0.0, 25.487661]], "positions": [[9.919891, 11.617928, 7.0], [9.213816, 13.692558, 8.164081], [9.213816, 13.692558, 10.596041], [9.919891, 11.617928, 11.760122], [6.379561, 10.37315, 7.0], [5.673486, 12.44778, 8.164081], [5.673486, 12.44778, 10.596041], [6.379561, 10.37315, 11.760122], [9.208838, 7.883594, 7.0], [8.502764, 9.958224, 8.164081], [8.502764, 9.958224, 10.596041], [9.208838, 7.883594, 11.760122], [2.839232, 9.128372, 7.0], [2.133157, 11.203002, 8.164081], [2.133157, 11.203002, 10.596041], [2.839232, 9.128372, 11.760122], [5.668509, 6.638816, 7.0], [4.962434, 8.713446, 8.164081], [4.962434, 8.713446, 10.596041], [5.668509, 6.638816, 11.760122], [8.497786, 4.14926, 7.0], [7.791711, 6.22389, 8.164081], [7.791711, 6.22389, 10.596041], [8.497786, 4.14926, 11.760122], [2.12818, 5.394038, 7.0], [1.422105, 7.468668, 8.164081], [1.422105, 7.468668, 10.596041], [2.12818, 5.394038, 11.760122], [4.957457, 2.904482, 7.0], [4.251382, 4.979112, 8.164081], [4.251382, 4.979112, 10.596041], [4.957457, 2.904482, 11.760122], [7.786734, 0.414926, 7.0], [7.080659, 2.489556, 8.164081], [7.080659, 2.489556, 10.596041], [7.786734, 0.414926, 11.760122], [1.417127, 1.659704, 7.0], [0.711052, 3.734334, 8.164081], [0.711052, 3.734334, 10.596041], [1.417127, 1.659704, 11.760122], [7.090614, 14.107484, 7.0], [3.540329, 1.244778, 8.164081], [3.540329, 1.244778, 10.596041], [7.090614, 14.107484, 11.760122], [3.550284, 12.862706, 7.0], [0.0, 0.0, 8.164081], [0.0, 0.0, 10.596041], [3.550284, 12.862706, 11.760122], [5.084555, 11.448167, 15.576122], [7.675819, 10.364253, 15.816677], [8.003647, 10.514583, 18.487661], [8.828479, 13.165004, 18.247106], [9.156307, 13.315334, 15.576122], [11.747571, 12.23142, 15.816677], [12.075399, 12.38175, 18.487661], [12.900231, 15.032171, 18.247106], [2.779234, 5.846666, 15.576122], [5.370499, 4.762752, 15.816677], [5.698326, 4.913082, 18.487661], [6.523159, 7.563503, 18.247106], [6.850986, 7.713833, 15.576122], [9.442251, 6.629919, 15.816677], [9.770078, 6.780249, 18.487661], [10.594911, 9.43067, 18.247106], [10.922739, 9.581, 15.576122], [3.604067, 8.497086, 15.816677], [3.931895, 8.647416, 18.487661], [4.756727, 11.297837, 18.247106], [0.473914, 0.245165, 15.576122], [5.909388, 14.098587, 15.816677], [6.237215, 14.248917, 18.487661], [4.217838, 1.962002, 18.247106], [4.545666, 2.112332, 15.576122], [7.13693, 1.028418, 15.816677], [7.464758, 1.178748, 18.487661], [8.28959, 3.829169, 18.247106], [8.617418, 3.979499, 15.576122], [1.298747, 2.895585, 15.816677], [1.626574, 3.045915, 18.487661], [2.451407, 5.696336, 18.247106]]}, "relaxed": {"symbols": ["Se", "Ga", "Ga", "Se", "Se", "Ga", "Ga", "Se", "Se", "Ga", "Ga", "Se", "Se", "Ga", "Ga", "Se", "Se", "Ga", "Ga", "Se", "Se", "Ga", "Ga", "Se", "Se", "Ga", "Ga", "Se", "Se", "Ga", "Ga", "Se", "Se", "Ga", "Ga", "Se", "Se", "Ga", "Ga", "Se", "Se", "Ga", "Ga", "Se", "Se", "Ga", "Ga", "Se", "Sn", "Se", "Sn", "Se", "Sn", "Se", "Sn", "Se", "Sn", "Se", "Sn", "Se", "Sn", "Se", "Sn", "Se", "Sn", "Se", "Sn", "Se", "Sn", "Se", "Sn", "Se", "Sn", "Se", "Sn", "Se", "Sn", "Se", "Sn", "Se"], "cell": [[9.909936, 0.0, 0.0], [2.844209, 14.937336, 0.0], [0.0, 0.0, 25.08879]], "positions": [[9.915258, 11.616901, 7.006346], [9.215899, 13.685091, 8.1621], [9.216101, 13.682704, 10.597693], [9.912643, 11.614556, 11.76351], [6.373231, 10.381072, 7.01494], [5.672371, 12.45222, 8.167835], [5.6733, 12.454795, 10.605598], [6.374749, 10.376828, 11.753442], [9.201703, 7.886412, 7.005394], [8.504291, 9.95472, 8.163568], [8.506176, 9.950057, 10.600454], [9.194755, 7.885914, 11.764766], [2.83138, 9.132821, 7.012946], [12.041867, 11.20454, 8.166145], [12.042811, 11.209481, 10.605343], [2.831217, 9.136439, 11.755875], [5.660688, 6.648688, 7.005783], [4.960867, 8.71686, 8.165746], [4.962508, 8.716352, 10.601122], [5.655706, 6.640139, 11.753048], [8.488617, 4.152047, 7.008458], [7.789386, 6.224176, 8.156477], [7.787854, 6.234923, 10.586801], [8.496159, 4.151691, 11.709931], [2.117855, 5.399106, 7.007395], [11.327863, 7.469195, 8.162776], [11.323655, 7.482523, 10.597798], [2.115066, 5.390613, 11.719471], [4.951913, 2.909915, 7.008103], [4.250537, 4.982559, 8.154078], [4.256312, 4.989019, 10.579302], [4.958266, 2.917468, 11.731137], [7.781775, 0.411871, 7.004749], [7.081863, 2.480899, 8.155985], [7.084392, 2.46989, 10.585592], [7.785715, 0.408657, 11.754788], [1.412598, 1.656434, 7.0], [0.71161, 3.724338, 8.148326], [0.718625, 3.716587, 10.570778], [1.412429, 1.66041, 11.750757], [7.085096, 14.114259, 7.014251], [3.539424, 1.249235, 8.163643], [3.541801, 1.243151, 10.597777], [7.09302, 14.116001, 11.759865], [3.544445, 12.864151, 7.009131], [2.84413, 14.934782, 8.160793], [2.846672, 14.929415, 10.595054], [3.546608, 12.870734, 11.768454], [5.079317, 11.422141, 15.145279], [7.697701, 10.392784, 15.388809], [8.011586, 10.496655, 18.073505], [8.828577, 13.182861, 17.822798], [9.153336, 13.301435, 15.141292], [11.753663, 12.246971, 15.377839], [12.079229, 12.363521, 18.068255], [0.146359, 0.111559, 17.820363], [2.782506, 5.830016, 15.210576], [5.390337, 4.771352, 15.368915], [5.700768, 4.889272, 18.065906], [6.528925, 7.574882, 17.831562], [6.864696, 7.702965, 15.152395], [9.459749, 6.635132, 15.384078], [9.770636, 6.756375, 18.072757], [10.602497, 9.443394, 17.816404], [10.927642, 9.560467, 15.133197], [3.627207, 8.524684, 15.402858], [3.934036, 8.627398, 18.083713], [4.762308, 11.314036, 17.829646], [0.4733, 0.22907, 15.138319], [5.905121, 14.110807, 15.395719], [6.235338, 14.232105, 18.082097], [4.223381, 1.981449, 17.863272], [4.529487, 2.079937, 15.174425], [7.13965, 1.057554, 15.405581], [7.460819, 1.161601, 18.08879], [8.297407, 3.848614, 17.913675], [8.603544, 3.943372, 15.22314], [1.318076, 2.922683, 15.382539], [1.628587, 3.026268, 18.074599], [2.457567, 5.712318, 17.893397]]}}, "notes_on_the_results": {"warnings": ["One barrier is too near zero for this method to settle the type of alignment."]}, "run_times": ["r²SCAN+rVV10 relaxation of a free sheet in VASP, on 9×9 k-points (4 atoms): 320 s on 16 vCPUs (AMD EPYC).", "r²SCAN and HSE06 bands of a free sheet in VASP, on 12×12 k-points (4 atoms): 232 s on 16 vCPUs (AMD EPYC).", "r²SCAN bands of a free sheet with spin–orbit coupling in VASP, on 24×24 k-points (4 atoms): 278 s on 16 vCPUs (AMD EPYC).", "r²SCAN+rVV10 relaxation of a free sheet in VASP, on 8×8 k-points (4 atoms): 1,652 s on 16 vCPUs (AMD EPYC).", "r²SCAN and HSE06 bands of a free sheet in VASP, on 12×10 k-points (4 atoms): 305 s on 16 vCPUs (AMD EPYC).", "r²SCAN bands of a free sheet with spin–orbit coupling in VASP, on 36×30 k-points (4 atoms): 1,364 s on 16 vCPUs (AMD EPYC).", "r²SCAN+rVV10 search for the stack's spacing in VASP, on 3×2 k-points (80 atoms): 4,418 s on 60 vCPUs (AMD EPYC).", "r²SCAN+rVV10 relaxation of the stack in VASP, on 3×2 k-points, 2 runs (80 atoms): 929 to 2,977 s each on 60 vCPUs (AMD EPYC).", "r²SCAN+rVV10 energy and dipole of the stack in VASP, on 3×2 k-points (80 atoms): 1,866 s on 60 vCPUs (Intel Xeon).", "r²SCAN+rVV10 energy and dipole of the stack's lower sheet in VASP, on 3×2 k-points (48 atoms): 2,251 s on 60 vCPUs (AMD EPYC).", "r²SCAN+rVV10 energy and dipole of the stack's upper sheet in VASP, on 3×2 k-points (32 atoms): 516 s on 60 vCPUs (AMD EPYC)."]}